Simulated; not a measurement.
{"formula": "Ba6PdP2N", "space_group": "P2_1/c", "property": "band gap", "method": {"name": "HSE06, without phonons or spin–orbit coupling", "program": "dft", "known_error": "In our tests HSE06 left no gap in two magnets that are measured to have one of about 1 eV or more."}, "notes": ["The calculation keeps the crystal's symmetry, so it could miss a gap that needs orbitals or charges to order, or atoms to pair."], "caution": "The crystal's structure or ground state is in some doubt; see the notes after the results.", "values": {"band_gap_eV": 0.0}, "structure": {"cell": {"a": 7.5, "b": 8.294, "c": 13.008, "beta": 124.45}, "sites": [["Ba", "4e", 0.1377, 0.1705, 0.4359], ["Ba", "4e", 0.2684, 0.702, 0.4322], ["Ba", "4e", 0.4063, 0.0559, 0.2691], ["Pd", "2a", 0, 0, 0], ["P", "4e", 0.2075, 0.0933, 0.7492], ["N", "2d", 0.5, 0, 0.5]], "relaxed_in": "r²SCAN+rVV10", "starting_structure": "a calculated one from the Alexandria database"}, "ground_state": {"method": "r²SCAN+rVV10", "program": "dft", "energy_above_hull_meV_per_atom": 65, "band_gap_eV": 0.0, "magnetic_order": "ferromagnetic", "kind_of_order_is_decided_in_this_method": false}, "notes_on_the_results": {"notes": ["The bands touch, cross or nearly do, so any gap is under 0.05 eV.", "The band edges aren't followed once the gap has closed, so how far the bands overlap or have crossed is unknown.", "It isn't counted as a half-metal in HSE06: the minority spin has a gap of 1.25 eV, but the Fermi level lies at or beyond its upper edge.", "The remaining notes are on the crystal's structure and ground state.", "The magnetic order is undecided, since a rougher run with opposed spins, which are slight within the atomic spheres, ended near or below parallel spins and wasn't followed up. DFT often gives a metal weak moments that the real one lacks, so this one's may not be real.", "The ground state's bands, in r²SCAN+rVV10, touch or overlap only slightly, and that functional can close a real gap."]}, "run_times": {"this_property": ["HSE06 single point with band energies, 5 runs (20 atoms, 24 k-points, spin-polarised): from 97 s (bands at 7 k-points) to 2.2 min (bands at 11 k-points) on 32 vCPUs (Intel Xeon), summing to 10 min.", "PBEsol+U single point (20 atoms, 4 k-points, spin-polarised): 16 s on 4 vCPUs (Intel Xeon).", "HSE06 single point (20 atoms, 24 k-points, spin-polarised): 75 s on 32 vCPUs (Intel Xeon).", "Together these used 6.1 vCPU-hours."]}}